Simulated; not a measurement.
{"formula": "Sc8Cu2Al", "space_group": "C2/m", "property": "Bader charges", "method": {"name": "r²SCAN, with Bader's analysis of an all-electron density by linearised augmented plane waves (LAPW), on the structure that was relaxed by PAW", "program": "The DFT code, after a first analysis in the DFT code", "known_error": "LAPW is used since a first analysis by PAW showed a very flat density between the atoms. There a small change of the density can create, remove or multiply the electrons outside the atoms, and the DFT code warns that even a small error or strain can change an atom's charge by over 1 e. We give no figure for LAPW's own error, and these values are for one functional, one volume and one k-mesh, and for its default basis. A larger basis can still change or remove a faint maximum."}, "notes": ["Sites are numbered by element in the order of the structure's list, and are given only where an element's atoms differ by 0.05 e or more.", "A Bader charge is not an oxidation state: in a salt it's usually smaller, and in an alloy it also counts how the atoms share the space.", "Our own script averages the atoms' charges, and gives any maximum of the density on a bond between two like atoms of a non-metal or metalloid to those atoms.", "Electrons between the atoms, as in an electride, count as an atom's unless the density has a maximum there."], "caution": "The crystal's structure or ground state is in some doubt; see the notes after the results.", "structure": {"cell": {"a": 17.675, "b": 3.312, "c": 8.147, "beta": 103.33}, "sites": [["Sc", "4i", 0.1203, 0, 0.474], ["Sc", "4i", 0.193, 0, 0.8557], ["Sc", "4i", 0.3679, 0, 0.8522], ["Sc", "4i", 0.4667, 0, 0.2729], ["Cu", "4i", 0.256, 0, 0.3745], ["Al", "2a", 0, 0, 0]], "relaxed_in": "r²SCAN", "starting_structure": "a calculated one from the Alexandria database"}, "values": {"mean_charges_e": {"Sc": 0.77, "Cu": -1.66, "Al": -2.32}, "charges_of_unlike_sites_e": {"Sc1": 0.82, "Sc2": 0.72, "Sc3": 0.67, "Sc4": 0.86}, "mean_basin_volumes_Å3": {"Sc": 17.9, "Cu": 25.2, "Al": 34.5}, "electrons_outside_the_atoms_per_formula_unit": 0.5}, "ground_state": {"method": "r²SCAN", "program": "dft", "energy_above_hull_meV_per_atom": 95, "magnetic_order": "antiferromagnetic", "kind_of_order_is_decided_in_this_method": false}, "notes_on_the_results": {"notes": ["The density has maxima away from the nuclei, whose 0.50 electrons per formula unit belong to no atom.", "Those maxima are faint: on the way to a nearby nucleus the density falls by at most 0.53%. The charges of a formula unit's atoms add up to the electrons outside the atoms, and so depend on them too.", "Without the faint maxima, the charge of one of Sc's sites would be about 0.12 e lower, by a rough estimate that shares each maximum equally among its nearest atoms.", "A run by PAW on the same build, with a cutoff of 700 eV, has 0.50 electrons per formula unit outside the atoms, and the same charges within 0.02 e.", "The LAPW run was spin-polarised, and its cell of 22 atoms ended with an absolute magnetisation of 4.24 μB, for the first analysis's 4.14. Its warning lost_moment compares with the moments that it began with.", "The remaining notes are on the crystal's structure and ground state.", "The magnetic order is undecided, since the lowest states are too close to rank with confidence. DFT often gives a metal weak moments that the real one lacks, so this one's may not be real."]}, "run_times": {"this_property": ["r²SCAN single point with Bader charges (22 atoms, 225 k-points, spin-polarised): 2.1 min on 16 vCPUs (AMD EPYC).", "r²SCAN all-electron LAPW single point with Bader charges (22 atoms, 225 k-points, spin-polarised): 5.9 min on 16 vCPUs (Intel Xeon).", "r²SCAN single point with Bader charges (22 atoms, 225 k-points, spin-polarised, 700 eV cutoff): 10 min on 4 vCPUs (Intel Xeon).", "Together these used 2.8 vCPU-hours."]}}